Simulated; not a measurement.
{"series": "H–N pairs in conductors", "what_changes": "the host", "about": "These values are gathered from the members' own records, and the series may have further members that aren't given here. A pair of members is compared in the methods that have both. The methods disagree on it if two put it in opposite orders, each by more than any stated margin, and it's otherwise too close to tell if one is within that margin. Signs are counted likewise. A percentage is null where the mean size is within the margin. Agreement between methods doesn't show that they're right.", "quantities": [{"quantity": "the greatest binding energy among the forms calculated, positive where the two attract, in eV", "methods_and_checks": [{"for": ["Al, with H (between the sites) and N (between the sites)"], "about": "Plane-wave PAW DFT in VASP 6.6.1, at 0 K and with no zero-point energy, in one periodic supercell of the ideal crystal. The learned potential PET-MAD proposed starts, and r²SCAN relaxed them. PBEsol and RPBE are single points on those structures, scaled to each one's own volume, and might themselves prefer others. r²SCAN is corrected to a denser k-mesh, on which the other two ran self-consistently. All three share r²SCAN's correction for elastic images. Against five measured pairs of substitutional metals in Cu and Ag, r²SCAN's mean error is 0.03 eV (29%), and it missed our mark on their differences, so close members may be out of order. It binds six measured pairs with interstitial guests in Nb and Ta 8 to 80% too weakly, which met our mark for two interstitials, and missed it for an interstitial with a substitutional guest. Compounds haven't been checked. In three tests in Al and Cu, a larger cell moved r²SCAN's values by 0.001 to 0.08 eV (2 to 60%)."}, {"for": ["Cu, with H (between the sites) and N (between the sites)", "CuAl₂, with H (between the sites) and N (between the sites)", "Ir, with H (between the sites) and N (between the sites)", "Mo, with H (between the sites) and N (between the sites)", "Nb, with H (between the sites) and N (between the sites)", "Rh, with H (between the sites) and N (between the sites)", "Ru, with H (between the sites) and N (between the sites)", "Ta, with H (between the sites) and N (between the sites)"], "about": "Plane-wave PAW DFT in VASP 6.6.1, at 0 K and with no zero-point energy, in one periodic supercell of the ideal crystal. The learned potential PET-MAD proposed starts, and r²SCAN relaxed them. PBEsol and RPBE are single points on those structures, scaled to each one's own volume, and might themselves prefer others. All three share r²SCAN's corrections for a denser k-mesh and for elastic images. Against five measured pairs of substitutional metals in Cu and Ag, r²SCAN's mean error is 0.03 eV (29%), and it missed our mark on their differences, so close members may be out of order. It binds six measured pairs with interstitial guests in Nb and Ta 8 to 80% too weakly, which met our mark for two interstitials, and missed it for an interstitial with a substitutional guest. Compounds haven't been checked. In three tests in Al and Cu, a larger cell moved r²SCAN's values by 0.001 to 0.08 eV (2 to 60%)."}], "members": [{"member": "Al, with H (between the sites) and N (between the sites)", "note": "r²SCAN's are 2.30 Å apart.", "r²SCAN": 0.176, "PBEsol": 0.131, "RPBE": 0.138}, {"member": "Cu, with H (between the sites) and N (between the sites)", "note": "r²SCAN's are 4.38 Å apart.", "r²SCAN": 0.005, "PBEsol": 0.006, "RPBE": 0.006}, {"member": "CuAl₂, with H (between the sites) and N (between the sites)", "note": "r²SCAN's are 2.94 Å apart.", "r²SCAN": 0.134, "PBEsol": 0.098, "RPBE": 0.061}, {"member": "Ir, with H (between the sites) and N (between the sites)", "note": "r²SCAN's are 2.20 Å apart.", "r²SCAN": 0.074, "PBEsol": 0.021, "RPBE": 0.067}, {"member": "Mo, with H (between the sites) and N (between the sites)", "note": "r²SCAN's are 3.89 Å apart. Its own record lists doubts.", "r²SCAN": 0.094, "PBEsol": 0.099, "RPBE": 0.091}, {"member": "Nb, with H (between the sites) and N (between the sites)", "note": "r²SCAN's are 4.08 Å apart. Its own record lists doubts.", "r²SCAN": 0.076, "PBEsol": 0.083, "RPBE": 0.074}, {"member": "Rh, with H (between the sites) and N (between the sites)", "note": "r²SCAN's are 4.66 Å apart.", "r²SCAN": -0.016, "PBEsol": -0.016, "RPBE": -0.012}, {"member": "Ru, with H (between the sites) and N (between the sites)", "note": "r²SCAN's are 4.26 Å apart.", "r²SCAN": 0.009, "PBEsol": 0.008, "RPBE": 0.012}, {"member": "Ta, with H (between the sites) and N (between the sites)", "note": "r²SCAN's are 4.08 Å apart.", "r²SCAN": 0.055, "PBEsol": 0.064, "RPBE": 0.054}], "agreement": {"margin": 0.02, "all methods": {"on_each_member's_sign": {"agree": 6, "disagree": 0, "too_close_to_tell": 3}, "on_each_pair's_order": {"agree": 23, "disagree": 1, "too_close_to_tell": 12}}, "PBEsol against r²SCAN": {"on_each_member's_sign": {"agree": 6, "disagree": 0, "too_close_to_tell": 3}, "on_each_pair's_order": {"agree": 26, "disagree": 0, "too_close_to_tell": 10}, "mean_difference": -0.0126, "mean_absolute_difference_as_percent_of_the_mean_size": 24.6, "mean_absolute_difference_in_changes_between_members_as_percent_of_their_mean_size": 36.3}, "RPBE against r²SCAN": {"on_each_member's_sign": {"agree": 6, "disagree": 0, "too_close_to_tell": 3}, "on_each_pair's_order": {"agree": 25, "disagree": 1, "too_close_to_tell": 10}, "mean_difference": -0.0129, "mean_absolute_difference_as_percent_of_the_mean_size": 20.7, "mean_absolute_difference_in_changes_between_members_as_percent_of_their_mean_size": 33.4}}}, {"quantity": "the binding energy of the closest form calculated (r²SCAN's lowest of any within 0.15 Å of the least distance), positive where the two attract, in eV", "methods_and_checks": [{"for": ["Al, with H (between the sites) and N (between the sites)"], "about": "Plane-wave PAW DFT in VASP 6.6.1, at 0 K and with no zero-point energy, in one periodic supercell of the ideal crystal. The learned potential PET-MAD proposed starts, and r²SCAN relaxed them. PBEsol and RPBE are single points on those structures, scaled to each one's own volume, and might themselves prefer others. r²SCAN is corrected to a denser k-mesh, on which the other two ran self-consistently. All three share r²SCAN's correction for elastic images. Against five measured pairs of substitutional metals in Cu and Ag, r²SCAN's mean error is 0.03 eV (29%), and it missed our mark on their differences, so close members may be out of order. It binds six measured pairs with interstitial guests in Nb and Ta 8 to 80% too weakly, which met our mark for two interstitials, and missed it for an interstitial with a substitutional guest. Compounds haven't been checked. In three tests in Al and Cu, a larger cell moved r²SCAN's values by 0.001 to 0.08 eV (2 to 60%)."}, {"for": ["Cu, with H (between the sites) and N (between the sites)", "CuAl₂, with H (between the sites) and N (between the sites)", "Ir, with H (between the sites) and N (between the sites)", "Mo, with H (between the sites) and N (between the sites)", "Nb, with H (between the sites) and N (between the sites)", "Rh, with H (between the sites) and N (between the sites)", "Ru, with H (between the sites) and N (between the sites)", "Ta, with H (between the sites) and N (between the sites)"], "about": "Plane-wave PAW DFT in VASP 6.6.1, at 0 K and with no zero-point energy, in one periodic supercell of the ideal crystal. The learned potential PET-MAD proposed starts, and r²SCAN relaxed them. PBEsol and RPBE are single points on those structures, scaled to each one's own volume, and might themselves prefer others. All three share r²SCAN's corrections for a denser k-mesh and for elastic images. Against five measured pairs of substitutional metals in Cu and Ag, r²SCAN's mean error is 0.03 eV (29%), and it missed our mark on their differences, so close members may be out of order. It binds six measured pairs with interstitial guests in Nb and Ta 8 to 80% too weakly, which met our mark for two interstitials, and missed it for an interstitial with a substitutional guest. Compounds haven't been checked. In three tests in Al and Cu, a larger cell moved r²SCAN's values by 0.001 to 0.08 eV (2 to 60%)."}], "members": [{"member": "Al, with H (between the sites) and N (between the sites)", "note": "r²SCAN's are 2.30 Å apart.", "r²SCAN": 0.176, "PBEsol": 0.131, "RPBE": 0.138}, {"member": "Cu, with H (between the sites) and N (between the sites)", "note": "r²SCAN's are 2.70 Å apart.", "r²SCAN": -0.023, "PBEsol": -0.036, "RPBE": -0.022}, {"member": "CuAl₂, with H (between the sites) and N (between the sites)", "note": "r²SCAN's are 1.03 Å apart.", "r²SCAN": -1.184, "PBEsol": -1.05, "RPBE": -0.933}, {"member": "Ir, with H (between the sites) and N (between the sites)", "note": "r²SCAN's are 2.20 Å apart.", "r²SCAN": 0.074, "PBEsol": 0.021, "RPBE": 0.067}, {"member": "Mo, with H (between the sites) and N (between the sites)", "note": "r²SCAN's are 2.09 Å apart. Its own record lists doubts.", "r²SCAN": -0.348, "PBEsol": -0.341, "RPBE": -0.325}, {"member": "Nb, with H (between the sites) and N (between the sites)", "note": "r²SCAN's are 2.17 Å apart. Its own record lists doubts.", "r²SCAN": -0.445, "PBEsol": -0.423, "RPBE": -0.42}, {"member": "Rh, with H (between the sites) and N (between the sites)", "note": "r²SCAN's are 2.80 Å apart.", "r²SCAN": -0.032, "PBEsol": -0.036, "RPBE": -0.031}, {"member": "Ru, with H (between the sites) and N (between the sites)", "note": "r²SCAN's are 2.42 Å apart.", "r²SCAN": -0.117, "PBEsol": -0.126, "RPBE": -0.109}, {"member": "Ta, with H (between the sites) and N (between the sites)", "note": "r²SCAN's are 2.13 Å apart.", "r²SCAN": -0.496, "PBEsol": -0.462, "RPBE": -0.458}], "agreement": {"margin": 0.02, "all methods": {"on_each_member's_sign": {"agree": 9, "disagree": 0}, "on_each_pair's_order": {"agree": 35, "disagree": 0, "too_close_to_tell": 1}}, "PBEsol against r²SCAN": {"on_each_member's_sign": {"agree": 9, "disagree": 0}, "on_each_pair's_order": {"agree": 35, "disagree": 0, "too_close_to_tell": 1}, "mean_difference": 0.00811, "mean_absolute_difference_as_percent_of_the_mean_size": 11.1, "mean_absolute_difference_in_changes_between_members_as_percent_of_their_mean_size": 12.9}, "RPBE against r²SCAN": {"on_each_member's_sign": {"agree": 9, "disagree": 0}, "on_each_pair's_order": {"agree": 35, "disagree": 0, "too_close_to_tell": 1}, "mean_difference": 0.0336, "mean_absolute_difference_as_percent_of_the_mean_size": 13.5, "mean_absolute_difference_in_changes_between_members_as_percent_of_their_mean_size": 16.4}}}]}